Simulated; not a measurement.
{"title": "Diffusion of Cu through IrSi, by Si vacancies", "series": ["Cu in silicides, on a non-metal's site", "Guests in IrSi, on the Si site"], "method": "Plane-wave PAW DFT in our DFT code, in a neutral periodic cell of the ideal crystal, of fixed size, at 0 K, with no zero-point energy or spin–orbit coupling. The learned potential PET-OMat-S 1.0 proposed starting structures, and gives none of the values. r²SCAN relaxed them with quicker settings: a 2×2×2 k-mesh, a smearing of 0.2 eV, coarser grids, larger cores for a host's late metals, and plane waves that fade out around 390 eV. r²SCAN's energies are single points at those structures, on a 6×6×5 mesh (interpolated from a coarser one) with that cutoff at 570 eV and a search for lower electronic and magnetic states, and are extrapolated from a smearing of 0.1 eV to none. PBEsol, RPBE and optB86b-vdW gave single points on the coarse mesh, with spin only where r²SCAN has moments and with those structures stretched to each one's own lattice, and take r²SCAN's correction for the mesh.", "search": "The potential found 37 forms and tried 127 paths between them. r²SCAN then made 24 relaxations, screened the saddles that could matter by single points, and made 14 climbing-image elastic bands, from bent starts. No saddle's vibrations were calculated. The search allows one vacancy, within 4.9 Å of the guest, and at most one host atom on a wrong site, so it leaves out clusters of vacancies. This is diffusion through the perfect lattice, while in a real film grain boundaries are often much faster.", "definitions": "The migration barrier is the highest saddle of the lowest path found on which the guest can travel without end, over the defect's lowest form. The pair has to travel as a whole, so the vacancy must also get round the guest, or leave it and come back. A binding energy is positive where the two attract. The activation energies are the highest saddle over the lone guest on its site, with and without the cost of making the vacancy, and hold at low temperature while few guests are paired. But where a vacancy costs less than the binding energy, most guests on these sites are paired in equilibrium, so the one with equilibrium vacancies counts from the pair, and equals the migration barrier. Clusters aren't allowed for. A guest that prefers another sort of site has to pay that difference too. A removed host atom goes to a reservoir at either of two limits. Each is where the host meets that pure element (face-centred cubic Ir; diamond-cubic Si) or, if that comes first, where the other element's vacancies cost nothing. Each method has its own limits, which are named as in r²SCAN. These are outer bounds, which ignore antisites, the host's other compounds and any that the guest would form. A relaxation volume is by how much the defect would swell the crystal at a fixed shape (which the bulk modulus also assumes), and directions are on the conventional cell's three axes.", "known_errors": "Against measurements, the main method's activation energies with equilibrium vacancies, taken at a pure element's chemical potential or midway between the two and not at these records' narrower limits, were 51% off on average (2.25 eV, and at worst 101% too high, for Mo in MoSi₂) for 10 cases in TiC, ZrC, NbC, NiAl, MoSi₂, TiSi₂, CoSi₂ and TiN, and 9 were too high. That misses our mark for the values. The other functionals erred alike. The cell's size and the search's limits explain a part. The rest, which wasn't tested, is probably that real samples are off stoichiometry, and diffuse by clusters of defects or along boundaries. So diffusion in a real film may be many decades faster. The barrier wasn't checked apart from the other terms. In tests, a final mesh 1.6 times as dense moved 9 barriers by 0.01 eV on average (0.4% of their size, and 0.03 eV at most), and 21 vacancies' formation energies by 0.03 eV on average (1.4% of their size, and 0.13 eV at most). Cells of twice the size moved 14 barriers by 0.09 eV on average (3.0% of their size, and 0.39 eV at most), and 12 vacancies' formation energies by 0.07 eV on average (2.3% of their size, and 0.29 eV at most). VASP in our DFT code's place moved 7 barriers by 0.01 eV on average (0.3% of their size, and 0.02 eV at most), and 4 vacancies' formation energies by 0.01 eV on average (0.3% of their size, and 0.02 eV at most). The search can miss a lower path or form. Of 53 routes that a test searched again, twice as hard and with other potentials, 4 ended with a saddle or a resting form over 0.1 eV lower, and 2 with one that much higher, by up to 23% of the barrier. Binding energies are less sure in proportion. The denser mesh moved 7 of them by 0.03 eV on average (9% of their size, and 0.06 eV at most), and the larger cells moved 10 by 0.04 eV (10%, and 0.14 eV at most).", "host": {"name": "IrSi", "structure": "MnP type", "space_group": "Pnma (62)", "r²SCAN lattice constants, Å": [5.54, 3.259, 6.265], "r²SCAN bulk modulus, GPa": 242, "supercell": "96 sites, at least 11.61 Å from their images", "formation energy, eV per atom": {"r²SCAN": -0.73, "PBEsol": -0.73, "RPBE": -0.66, "optB86b-vdW": -0.65}, "r²SCAN mean Bader charges, e": {"Ir": -1.32, "Si": 1.32}, "r²SCAN chemical potentials, in eV from the pure elements'": {"Ir-rich": {"Ir": 0.0, "Si": -1.46}, "Si-rich": {"Ir": -1.46, "Si": 0.0}}}, "values": {"migration barrier, eV": {"r²SCAN": 0.72, "PBEsol": 0.68, "RPBE": 0.68, "optB86b-vdW": 0.69}, "vacancy's formation energy, eV": {"against pure Si": {"PBEsol": 3.62, "RPBE": 3.24, "optB86b-vdW": 3.47}, "Ir-rich": {"PBEsol": 2.17, "RPBE": 1.91, "optB86b-vdW": 2.17}, "Si-rich": {"PBEsol": 3.62, "RPBE": 3.24, "optB86b-vdW": 3.47}}, "activation energy with equilibrium vacancies, eV": {"Ir-rich": {"PBEsol": 2.71, "RPBE": 2.3, "optB86b-vdW": 2.63}, "Si-rich": {"r²SCAN": 3.96, "PBEsol": 4.17, "RPBE": 3.63, "optB86b-vdW": 3.92}}, "binding energy of the lowest pair, eV": {"r²SCAN": 0.27, "PBEsol": 0.13, "RPBE": 0.28, "optB86b-vdW": 0.24}, "activation energy at a fixed concentration of vacancies, eV": {"r²SCAN": 0.44, "PBEsol": 0.54, "RPBE": 0.39, "optB86b-vdW": 0.46}, "r²SCAN binding energy of a pair 4.87 Å apart, partly with the quicker settings, eV": 0.02, "the path's highest hop that moves the guest": {"in which": "the guest moves 2.54 Å", "its top over the lowest pair, eV": {"r²SCAN": 0.4, "PBEsol": 0.36, "RPBE": 0.34, "optB86b-vdW": 0.38}}, "directions": "That barrier is for travel along [0 1 0] or any equivalent. A vacancy that goes further than 4.9 Å from the guest wasn't tried, and might open more directions at that barrier.", "migration barrier in all three dimensions (an upper bound), eV": {"r²SCAN": 1.63, "PBEsol": 1.7, "RPBE": 1.54, "optB86b-vdW": 1.55}}, "rates": {"about": "Each is log₁₀ of a rate in s⁻¹, as ν exp(−E/kT) with that functional's energy. ν is 7 THz, the frequency in a sine-shaped well of the limiting hop's r²SCAN height, length and mass. That leaves out the entropy and the number of equivalent hops, which can add two or more decades, and an error of 0.1 eV is 0.75 decades at 400 °C.", "one pair's passages over the highest saddle": {"100 °C": {"r²SCAN": 3.2, "PBEsol": 3.7, "RPBE": 3.7, "optB86b-vdW": 3.5}, "400 °C": {"r²SCAN": 7.5, "PBEsol": 7.8, "RPBE": 7.8, "optB86b-vdW": 7.7}, "800 °C": {"r²SCAN": 9.5, "PBEsol": 9.7, "RPBE": 9.7, "optB86b-vdW": 9.6}}}, "the lowest form, in r²SCAN": {"form": "The guest is on a site of Si, 0.1 Å from its centre. Empty site: Si (2.6 Å from the guest).", "guest's nearest atoms' distances, Å": {"Ir": [2.55, 2.55, 2.56, 2.6, 2.63, 2.74], "Si": [2.55, 3.0, 3.28]}, "guest's Bader charge, e": 0.22, "guest's Bader volume, Å³": 12.0, "guest's moment, μB": 0.0, "relaxation volume, Å³": -3.1, "atoms around the guest (x y z from it, Å)": "Ir 1.86 0.07 -1.74; Ir -0.99 -1.67 1.65; Si -1.90 1.54 -0.73; Ir -1.01 1.79 1.53; Ir -0.91 0.14 -2.42; Ir 1.77 -1.68 0.98; Ir 1.80 1.84 0.94; Si -0.02 -3.00 -0.07; Si 0.06 3.28 -0.03"}, "the highest saddle, in r²SCAN": {"on a hop in which": "an atom of Si moves 1.57 Å", "that atom's nearest atoms' distances, Å": {"Cu": [2.26], "Ir": [2.36, 2.36, 2.41, 2.42], "Si": [2.9]}, "guest's nearest atoms' distances, Å": {"Si": [2.26], "Ir": [2.48, 2.55, 2.56, 2.62, 2.63, 2.69]}, "guest's Bader charge, e": 0.13, "guest's Bader volume, Å³": 11.5, "guest's moment, μB": 0.0, "relaxation volume, Å³": -1.2, "atoms around the guest (x y z from it, Å)": "Si -2.13 0.65 -0.38; Ir 1.69 0.07 -1.81; Ir 1.60 -1.74 0.93; Ir -1.18 -1.63 1.58; Ir 1.61 1.85 0.91; Ir -1.20 1.77 1.54; Ir -1.12 0.10 -2.44; Si -0.22 -2.99 -0.13; Si -0.19 3.18 -0.13; Si 2.54 0.06 2.25"}, "path": {"about": "Energies here are r²SCAN's with the quicker settings, over form A, which is the lowest with the final ones. These hops can be repeated without end, and each round advances the guest by 1.63 Å along [0 1 0] on average.", "forms": {"A": {"energy, eV": 0.0, "form": "The guest is on a site of Si, 0.1 Å from its centre. Empty site: Si (2.6 Å from the guest)."}, "B": {"energy, eV": 0.5, "form": "The guest is on a site of Si, 0.22 Å from its centre. Empty or shared sites: Si (2.9 Å from the guest), Si (2.9 Å from the guest). An atom of Si lies off the sites, 2.25 Å from the guest."}}, "hops": [{"from": "A", "to": "B", "in which": "an atom of Si moves 1.57 Å", "top, eV": 0.7}, {"from": "B", "to": "A", "in which": "an atom of Si moves 1.57 Å", "top, eV": 0.7}, {"from": "A", "to": "A", "in which": "the guest moves 2.54 Å", "top, eV": 0.44}]}, "run_times": ["r²SCAN relaxation of the perfect supercell, in our DFT code (96 atoms): 40 s on 16 vCPUs (AMD EPYC).", "r²SCAN single points at the full cutoff, on the fine mesh with a search for lower electronic states, and on the coarse mesh, in our DFT code, 10 runs (95 to 96 atoms): 35 to 46 s each on one H100.", "single points in PBEsol, RPBE, optB86b-vdW, in our DFT code, 4 runs (95 to 96 atoms): 10 to 38 s each on one H100.", "relaxations of a reference crystal or molecule in each functional, in our DFT code, 8 runs (1 to 8 atoms): 6 to 105 s each on 8 vCPUs (AMD EPYC).", "a search for forms and paths with the learned potential PET-OMat-S 1.0, which only proposes structures (95 atoms): 1,333 s on 8 vCPUs (AMD EPYC).", "a stretch of the search for the lowest path, which is many r²SCAN relaxations and elastic bands, in our DFT code (95 atoms): 227 s on one H100.", "a search for single sites' forms with the learned potential PET-OMat-S 1.0, which only proposes structures, 2 runs (95 to 96 atoms): 66 to 325 s each on 4 vCPUs (AMD EPYC).", "r²SCAN relaxations of one site, in our DFT code, 2 runs (95 to 96 atoms): 48 to 155 s each on 8 vCPUs (AMD EPYC, AMD EPYC 9755)."]}